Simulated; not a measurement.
{"formula": "MnNi2Pt", "space_group": "I-4m2", "property": "orbital make-up of the electronic states", "method": {"name": "r²SCAN, with Löwdin's projections of the states", "program": "our DFT code", "known_error": "In our tests on 61 crystals, our DFT code and VASP agreed within 0.05 eV on a centre and 1 point on a share nine times in ten, but another choice of orbitals often changes a share by 10 to 60% of itself, and typically moves a centre by 0.1 eV, or by 0.3 for an early metal's d and 0.7 for a metal's p."}, "notes": ["Our DFT code projects the states on free atoms' orbitals, made orthogonal by Löwdin's method, and our own script averages over energy, so counts and shares are approximate.", "A shell's centre is the mean energy of the middle 80% of its filled states, over all its element's atoms, and its marks are the means around their 10% and 90% points. Its count includes its share of the bonds, so a formally empty shell has one too.", "Energies are from the Fermi level, and states are counted down to −12 eV. A shell may have gaps between its marks, so its centre is a mean and needn't be a level. Weight in a distant band can pull a mark far out, and the centre too.", "Densities of states are of both spins, and are converged to about 5%, except beside narrow peaks and in dips. Those at the Fermi level are averaged over about 0.1 eV, so beside a steep edge they take in its tail.", "The rest of the states lies in shells that aren't named, such as most elements' outer s, or in no orbital, as between the atoms. Most metals' empty p shells aren't projected on, so their neighbours' counts and shares take in part of that weight.", "These states are calculated without spin–orbit coupling, which would split Pt 5d.", "The remaining notes are on the crystal's structure and ground state.", "r²SCAN can give a metal moments that are too large, or that the real one lacks, and can choose the wrong order."], "values": {"filled_shells": {"Mn 3d": {"electrons_per_atom": 5.6, "centre_eV": -2.96, "lower_mark_eV": -5.2, "upper_mark_eV": -1.0}, "Ni 3d": {"electrons_per_atom": 8.8, "centre_eV": -1.85, "lower_mark_eV": -4.0, "upper_mark_eV": -0.6}, "Pt 5d": {"electrons_per_atom": 9.0, "centre_eV": -3.95, "lower_mark_eV": -5.5, "upper_mark_eV": -1.1}}, "states_at_the_fermi_level_per_eV_per_atom": 1.16, "mean_states_per_eV_per_atom_in_ranges_from_the_fermi_level": {"−1.5 to 0 eV": 1.74, "−0.3 to 0 eV": 1.09, "0 to 0.3 eV": 1.15, "0 to 1.5 eV": 0.45}, "shares_at_the_fermi_level_percent": {"Ni 3d": 59, "Pt 5d": 16, "Mn 3d": 11, "the rest": 14}, "states_at_the_fermi_level_per_eV_per_atom_of_its_element": {"Mn 3d": 0.52, "Ni 3d": 1.36, "Pt 5d": 0.73}}, "structure": {"cell": {"a": 3.678, "c": 7.413}, "sites": [["Mn", "2a", 0, 0, 0], ["Ni", "2b", 0, 0, 0.5], ["Ni", "2c", 0, 0.5, 0.25], ["Pt", "2d", 0, 0.5, 0.75]], "relaxed_in": "r²SCAN", "starting_structure": "a calculated one from the Alexandria database"}, "ground_state": {"method": "r²SCAN", "program": "our DFT code", "energy_above_hull_meV_per_atom": 84, "magnetic_order": "antiferromagnetic"}, "notes_on_the_results": {"notes": ["Within 1.5 eV of the Fermi level the density of states, per eV and atom and averaged over about 0.1 eV, is highest (2.78) at −1.45 eV. It stays above half of that from −2.83 to −0.68 eV, which reaches beyond those 1.5 eV. Within 1.5 eV of the Fermi level it is lowest (0.14) at +0.60 eV.", "The remaining notes are on the crystal's structure and ground state.", "Another structure of this formula, one from OQMD in space group P4/mmm, lies 62 meV per atom below the crystal."]}, "run_times": {"this_property": ["Our DFT code, r²SCAN single point with density of states (8 atoms, 500 k-points, 2,916-point k-mesh for the density of states, spin-polarised): 83 s on 16 vCPUs (Intel Xeon)."]}}